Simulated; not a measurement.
{"formula": "Sc3TiO6", "space_group": "P-1", "property": "surface energy and band edges", "of": {"face": "(1 2 -3)", "termination": "O, with ScO at 0.08 Å beneath it as cut"}, "method": {"name": "r²SCAN+U (U = 1.4 eV on Ti) on a slab", "program": "dft"}, "notes": ["The cut breaks 14.4 Sc–O (2.09 to 2.22 Å) and 5.8 Ti–O (2.03 to 2.09 Å) bonds per nm², for the two new faces together.", "In the slab, the orbitals that have a U started from the crystal's own filling. The free atoms were slightly shaken. The outer ions' other fillings weren't searched, and one may lie lower.", "The slab is bare and stoichiometric. A learned potential (PET-OMat) chose its cut and starting positions, from which r²SCAN+U relaxed it.", "The remaining notes are on the crystal's structure and ground state.", "The crystal's structure is within 0.1 Å of space group R-3.", "r²SCAN+U can choose the wrong magnetic order, or give one to a crystal that really has none.", "A U can give moments to a compound with one d electron that really has none, as it does the metal SrVO₃, and VO₂, whose ions really pair.", "With a U, an order of the d orbitals can distort a crystal far more than it really does."], "caution": "Some of these results are doubtful; see the notes after them.", "structure": {"cell": {"a": 6.137, "b": 6.177, "c": 6.183, "alpha": 92.14, "beta": 92.21, "gamma": 91.6}, "sites": [["Sc", "2i", 0.0604, 0.5714, 0.7546], ["Sc", "2i", 0.2471, 0.9408, 0.4324], ["Sc", "2i", 0.4313, 0.2492, 0.9384], ["Ti", "1a", 0, 0, 0], ["Ti", "1h", 0.5, 0.5, 0.5], ["O", "2i", 0.0347, 0.9004, 0.684], ["O", "2i", 0.0985, 0.3133, 0.9634], ["O", "2i", 0.1914, 0.5869, 0.4256], ["O", "2i", 0.3105, 0.9667, 0.0961], ["O", "2i", 0.4081, 0.5748, 0.8143], ["O", "2i", 0.4253, 0.1859, 0.5923]], "relaxed_in": "r²SCAN+U (U = 1.4 eV on Ti)", "starting_structure": "a calculated one from the Alexandria database", "slab": {"atoms": 140, "thickness_A": 11.8, "surface_cell": {"a": 10.3, "b": 13.89, "gamma": 104.0}}}, "values": {"surface_energy_J_per_m2": null, "ionisation_energy_eV": null, "electron_affinity_eV": null}, "ground_state": {"method": "r²SCAN+U", "program": "dft", "energy_above_hull_meV_per_atom": 4, "magnetic_order": "ferromagnetic", "kind_of_order_is_decided_in_this_method": false}, "notes_on_the_results": {"notes": ["The slab, or the cell that it's set against, may not have kept the crystal's state of spins and orbitals. So its figures are unreliable, and none is given as a value.", "The remaining notes are on the crystal's structure and ground state.", "The crystal's relaxation began in space group R-3 with 20 atoms in the primitive cell, and didn't keep that symmetry.", "The magnetic order is undecided, since the lowest states are too close to rank with confidence.", "The gap depends on the order: in r²SCAN+U and on the same k-points, another state, with opposed spins and no net moment, has a gap that is 0.16 eV wider."], "on_the_method": {"known_error": "None applies, since it gives no value."}}, "run_times": {"this_property": ["The learned potential PET-OMat, first guess at the structure, which DFT may not use (20 atoms): 12 s on 4 vCPUs (AMD EPYC).", "The learned potential PET-OMat, screening and relaxations of candidate slabs, 8 runs: from 8 s (at most 96 atoms) to 3.8 min (at most 200 atoms, 9 faces) on 16 vCPUs (Intel Xeon), summing to 13 min.", "r²SCAN+U relaxation in a fixed cell, 5 runs (spin-polarised): from 41 s (20 atoms, 60 k-points, 5 steps) to 20 min (120 atoms, 3 k-points, cell with vacuum, 25 steps) on 16 vCPUs (AMD EPYC), summing to 42 min.", "r²SCAN+U relaxation in a fixed cell (140 atoms, 4 k-points, spin-polarised, cell with vacuum, 16 steps): 21 min on 32 vCPUs (AMD EPYC).", "r²SCAN+U single point, 9 runs (spin-polarised): from 13 s (20 atoms, 60 k-points) to 19 min (200 atoms, 4 k-points, cell with vacuum) on 16 vCPUs, summing to 40 min.", "r²SCAN+U single point (200 atoms, 24 k-points, spin-polarised, cell with vacuum): 1.7 h on 32 vCPUs (Intel Xeon).", "r²SCAN+U single point with band energies (20 atoms, 36 k-points, bands at 1 k-point, spin-polarised): 11 s on 16 vCPUs (AMD EPYC).", "HSE06 single point with band energies (20 atoms, 36 k-points, bands at 2 k-points, spin-polarised): 95 s on 16 vCPUs (AMD EPYC).", "Together these used 92 vCPU-hours.", "These runs were for 4 cuts of its faces together."]}}